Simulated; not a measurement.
{"formula": "Na2AgSb", "space_group": "Cmcm", "property": "Mössbauer parameters", "of": {"nucleus": "121Sb"}, "method": {"name": "r²SCAN+rVV10", "program": "dft", "known_error": "In our tests its isomer shifts missed 16 measured ones by 0.5 mm/s on average, and its quadrupole couplings missed 83 measured ones of various elements, three of them Sb's, by 10% in the median."}, "notes": ["The parameters are for atoms at rest. Velocities are for the γ ray of 37.13 keV. The coupling is eQVzz, for the ground level's tabulated quadrupole moment Q of −543 mb (Stone, IAEA, INDC(NDS)-0833, 2021).", "The isomer shift is against InSb, from the density at the nucleus by a straight line that is fitted to the measured shifts of 16 sites. In our tests that line put InSb itself at +0.47 mm/s, and not at zero. How well it ranks similar crystals hasn't been tested.", "Spin–orbit coupling is left out, which can move the gradients at and beside Sb. In our tests it moved some heavy elements' by next to nothing, and Bi's in Bi₂Se₃ by over half.", "Where the asymmetry is near 1, the signs and Vzz's axis say little.", "The remaining notes are on the crystal's structure and ground state.", "Without spin–orbit coupling, a narrow gap in r²SCAN+rVV10 of a compound of Sb, Te, Hg or Tl can be too wide as well as too narrow."], "caution": "The crystal's structure or ground state is in some doubt; see the notes after the results.", "values": {"sites": {"Sb": {"isomer_shift_mm_per_s": 0.92, "quadrupole_coupling_mm_per_s": 3.62, "Vzz_1e21_V_per_m2": -8.25, "asymmetry": 0.81, "Vzz_axis": "along a"}}}, "structure": {"cell": {"a": 9.162, "b": 7.866, "c": 5.701}, "sites": [["Na", "8g", 0.1776, 0.3509, 0.25], ["Ag", "4a", 0, 0, 0], ["Sb", "4c", 0, 0.7084, 0.25]], "relaxed_in": "r²SCAN+rVV10", "starting_structure": "a measured one from the Crystallography Open Database"}, "ground_state": {"method": "r²SCAN+rVV10", "program": "dft", "energy_above_hull_meV_per_atom": 0, "magnetic_order": "none"}, "notes_on_the_results": {"notes": ["By Löwdin's projections, Sb's valence shell holds 1.73 s and 4.49 p electrons, of which the p orbital along the axis of Vzz holds 1.59 electrons, and the two across it 1.45 each on average. These counts move charge from anions to cations, so they compare only between sites with like neighbours, and to about 0.03 electron. In our tests an imbalance of under 0.2 electron followed the gradient poorly. In a few test crystals an s electron was worth about −19 mm/s of shift, and a p electron +1.", "The remaining notes are on the crystal's structure and ground state.", "Learned potentials relaxed some other structures of this formula and put them higher, and DFT didn't calculate them, so one may still be lower."]}, "run_times": {"this_property": ["r²SCAN+rVV10 single point with electric field gradients (8 atoms, 180 k-points): 11 s on 4 vCPUs (AMD EPYC).", "r²SCAN+rVV10 single point (8 atoms, 180 k-points): 19 s on 4 vCPUs (AMD EPYC).", "Together these used 2.0 vCPU-minutes."]}}